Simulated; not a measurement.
{"formula": "LaAgTiO4", "space_group": "P4/nmm", "property": "refractive index and optical absorption", "method": {"name": "r²SCAN by independent particles, moved to HSE06's gap, without excitons, local fields, phonons or spin–orbit coupling", "program": "dft", "known_error": "In our tests on 54 crystals with direct gaps over 1.2 eV, it missed the refractive index measured below the gap by 3% on average, while Abbe numbers were about a quarter too high, and absorption near the edge was often only half the measured."}, "notes": ["r²SCAN misplaces the f levels of La, so the transitions from or to them are unreliable.", "The onsets share the error of HSE06's gap. In our tests on 25 oxides of early transition metals to which it gave 2 to 4 eV, HSE06 missed the measured gap, mostly an edge of absorption, by 0.4 eV on average, and was usually too wide.", "Coordinates of k are in the reciprocal axes of the conventional cell.", "The remaining notes are on the crystal's structure and ground state.", "r²SCAN puts Cu's and Ag's filled d levels too high, so such a compound's gap is typically 0.8 to 1.5 eV too narrow, and can close."], "structure": {"origin_choice": 2, "cell": {"a": 3.717, "c": 13.533}, "sites": [["Ag", "2c", 0.25, 0.25, 0.0758], ["La", "2c", 0.25, 0.25, 0.3923], ["Ti", "2c", 0.25, 0.25, 0.7738], ["O", "2c", 0.25, 0.25, 0.5692], ["O", "2c", 0.25, 0.25, 0.9045], ["O", "4f", 0.75, 0.25, 0.265]], "relaxed_in": "r²SCAN", "starting_structure": "a measured one from the Crystallography Open Database"}, "values": {"refractive_index_at_long_wavelengths": 2.2, "electronic_permittivity": 4.85, "refractive_index_at_589_nm": 2.27, "refractive_index_at_589_nm_by_polarisation": {"across c": 2.25, "along c": 2.33}, "birefringence_at_long_wavelengths": 0.073, "birefringence_at_589_nm": 0.079, "abbe_number": 22, "onset_of_direct_absorption_at_1_per_μm_eV": 3.3, "onset_above_band_gap_eV": 0.24, "onset_of_direct_absorption_at_10_per_μm_eV": 4.57, "direct_absorption_at_589_nm_per_μm": 0, "efficiency_of_an_ideal_solar_cell_0.5_μm_thick_by_direct_absorption_percent": 1.8}, "ground_state": {"method": "r²SCAN", "program": "dft", "energy_above_hull_meV_per_atom": 83, "magnetic_order": "none"}, "notes_on_the_results": {"notes": ["Every transition is moved up by 1.02 eV, which makes the least direct gap 3.30 eV, as in HSE06. The band gap in HSE06 is 3.06 eV, and without phonons nothing is absorbed between the two.", "The transition across r²SCAN's least direct gap, at a point near k = (0.04, 0, 0), is weak: its Kane energy 2|p|²/m is 0.64 eV, as a mean over polarisations (0.00 across c and 1.9 along c). The first transition at that point whose mean Kane energy is 1 eV or more lies 0.95 eV higher.", "Some polarisation reaches 1 per μm at 3.30 eV, and at 3.74 eV all of them do, a spread of 0.44 eV. By axis, it is first reached at 3.74 eV across c and 3.30 eV along c.", "Up to 10 eV, the mean ε₂, smoothed, has peaks of 5.5 at 6.4 eV, 6.3 at 7.5 eV and 6.5 at 9.5 eV.", "Sunlight (AM1.5G) offers 1.5 mA/cm² above the band gap of 3.06 eV, of which a film 500 nm thick on a mirror, with no reflection at its front, absorbs 0.7. With only the radiative loss of a perfect absorber with that gap, a film's efficiency would be 1.8%."]}, "run_times": {"this_property": ["HSE06 single point with band energies (14 atoms, 50 k-points, bands at 3 k-points): 37 s on 16 vCPUs (AMD EPYC).", "r²SCAN single point with independent-particle optics, 2 runs (14 atoms, 98 k-points): 14 s (1 k-point for the optics, 55 empty bands) and 2.9 min (76 empty bands) on 4 vCPUs (AMD EPYC).", "Together these used 22 vCPU-minutes."]}}